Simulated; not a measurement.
{"material": "amorphous Y₀.₉Ga₀.₁O₁.₅ on Si", "family": "amorphous insulators on silicon, germanium and other cubic channels", "design": {"channel": "Si", "host": "Y", "guest": "Ga", "share": 0.1, "nitrogen": 0}, "what": "one cell of amorphous Y₀.₉Ga₀.₁O₁.₅", "formula": "Ga4Y36O60", "method": "Quenched from the melt with the learned potential PET-MAD, which also gave the vibrations, and relaxed with its cell in r²SCAN (our DFT code). The gap with vibrations is from one snapshot, so its difference from the gap at rest is noisy. A gap is at Γ. It passes over one filled level for every 20 anions, and up to as many empty ones that are spread over fewer than ten atoms. The optical permittivity is from r²SCAN in VASP.", "check_against_measurements": {"summary": "This method failed its check, against internal photoemission from one group on 12 channels and photoemission from seven groups on silicon. Between channels, a change in the insulator's conduction edge over the channel's valence edge was 0.68 eV off (root mean square), where 0.5 was allowed and predicting no change gives 0.70. A change of insulator was 0.69 eV off for electrons, against 0.64, and 0.87 for holes, against 0.92. Without silica, both were about twice as far off as predicting no change. Against internal photoemission, the conduction edges of insulators other than silica lay 0.5 eV too low on silicon, on average, and 0.5 eV too high on germanium. Barriers for holes were 0.7 eV too high on average, and Al₂O₃'s and HfO₂'s on silicon 0.9 to 2.3 eV too high. Nine of the alloy channels weren't compared, SiGe among them. The channel's gap, which the barrier for electrons subtracts, is unchecked, as are the density, the permittivity and the bonds.", "properties": {}}, "caveats": ["By our own rule, a cell is partly crystallised if its cations' strongest Bragg peak is over half a perfect crystal's. Glassy ones have 0.15 to 0.4 of it, and some lie between.", "The hybrid's gaps of these glasses can miss those of real films by about 2 eV either way. Silica's is 9.9 eV against a measured 8.9 (Afanas'ev and Stesmans, 2000)."], "quench_ps": 13.8, "partly_crystallised": false, "density_g_cm3": 5.083, "optical_permittivity_zz": 3.83, "gap_ev": {"r2scan": 4.208, "hse06": 5.186, "dielectric_dependent_pbe0": 6.021, "dielectric_dependent_pbe0_with_vibrations": 5.964}, "cations": {"Ga": {"anions_around": 4.0, "median_bond_angstrom": 1.859}, "Y": {"anions_around": 6.167, "median_bond_angstrom": 2.286}}, "largest_force_left_ev_angstrom": 0.041, "structure_from_learned_potential": {"lattice_angstrom": [[11.338, 0.0, 0.0], [0.0, 11.338, 0.0], [0.0, 0.0, 11.338]], "sites_fractional": [["O", 0.7234, 0.4182, 0.9109], ["Y", 0.4135, 0.2665, 0.5285], ["Y", 0.3167, 0.2368, 0.8276], ["O", 0.5312, 0.0822, 0.1845], ["Y", 0.2654, 0.9549, 0.6006], ["O", 0.0483, 0.0803, 0.5171], ["Y", 0.0961, 0.7216, 0.7386], ["Y", 0.645, 0.1848, 0.3008], ["O", 0.3103, 0.1097, 0.4735], ["Y", 0.6155, 0.5786, 0.8894], ["Y", 0.8767, 0.0663, 0.1172], ["O", 0.4444, 0.9442, 0.6685], ["O", 0.5856, 0.6091, 0.0751], ["O", 0.1701, 0.3593, 0.886], ["O", 0.7533, 0.5077, 0.224], ["Y", 0.6024, 0.0146, 0.0055], ["O", 0.8341, 0.5053, 0.6927], ["O", 0.9507, 0.657, 0.2132], ["Y", 0.0151, 0.7169, 0.3951], ["O", 0.2326, 0.8591, 0.7822], ["O", 0.3884, 0.6218, 0.5789], ["Y", 0.743, 0.673, 0.6049], ["O", 0.3204, 0.3798, 0.3888], ["O", 0.4474, 0.629, 0.3211], ["O", 0.8685, 0.326, 0.468], ["O", 0.5995, 0.781, 0.5146], ["O", 0.1148, 0.8412, 0.2718], ["O", 0.1035, 0.3747, 0.2517], ["O", 0.3366, 0.3965, 0.6546], ["Y", 0.7013, 0.896, 0.3933], ["Y", 0.749, 0.3553, 0.0889], ["Y", 0.5878, 0.2885, 0.8384], ["O", 0.8027, 0.6571, 0.9528], ["O", 0.0824, 0.8995, 0.0295], ["O", 0.9022, 0.7572, 0.7126], ["O", 0.2065, 0.6388, 0.3703], ["Y", 0.18, 0.0024, 0.1606], ["O", 0.7854, 0.0357, 0.2877], ["Y", 0.708, 0.3785, 0.5814], ["Y", 0.414, 0.2327, 0.1035], ["O", 0.1054, 0.8221, 0.5597], ["O", 0.1175, 0.55, 0.6713], ["O", 0.5707, 0.0549, 0.4371], ["Y", 0.8993, 0.143, 0.4041], ["Ga", 0.4335, 0.518, 0.7005], ["O", 0.0062, 0.5334, 0.4452], ["Y", 0.2786, 0.5074, 0.9409], ["Y", 0.4669, 0.7423, 0.1392], ["Y", 0.4421, 0.8125, 0.8015], ["O", 0.2706, 0.6381, 0.1032], ["Y", 0.5881, 0.4863, 0.3212], ["Y", 0.0977, 0.29, 0.0496], ["O", 0.4294, 0.3864, 0.898], ["Y", 0.8474, 0.1455, 0.8258], ["O", 0.938, 0.4089, 0.0477], ["O", 0.5693, 0.3304, 0.1866], ["Y", 0.0892, 0.7197, 0.0898], ["Y", 0.7605, 0.6906, 0.1419], ["O", 0.4751, 0.1987, 0.6952], ["O", 0.6299, 0.7995, 0.2379], ["O", 0.6414, 0.7346, 0.7728], ["O", 0.0778, 0.6279, 0.9182], ["Y", 0.4156, 0.013, 0.3348], ["Y", 0.1177, 0.0127, 0.8792], ["O", 0.7118, 0.2224, 0.7047], ["O", 0.7916, 0.0282, 0.5347], ["Ga", 0.0891, 0.1897, 0.633], ["O", 0.0435, 0.1144, 0.2468], ["Y", 0.6065, 0.0541, 0.6437], ["Y", 0.9119, 0.5134, 0.8876], ["Y", 0.1785, 0.2256, 0.3616], ["Ga", 0.4633, 0.7139, 0.4667], ["Y", 0.9817, 0.424, 0.604], ["Y", 0.7957, 0.8375, 0.8581], ["O", 0.8502, 0.7897, 0.4692], ["O", 0.9463, 0.9812, 0.785], ["O", 0.285, 0.3812, 0.0956], ["O", 0.6881, 0.9977, 0.8158], ["Y", 0.2656, 0.4958, 0.2436], ["O", 0.232, 0.1292, 0.9955], ["O", 0.4815, 0.1557, 0.9407], ["Y", 0.9388, 0.9219, 0.5979], ["O", 0.9874, 0.1409, 0.9738], ["O", 0.3368, 0.8776, 0.2117], ["O", 0.355, 0.845, 0.4458], ["O", 0.5837, 0.4635, 0.7145], ["Ga", 0.2585, 0.7861, 0.3268], ["O", 0.4932, 0.8546, 0.9788], ["O", 0.7395, 0.1705, 0.002], ["O", 0.784, 0.9095, 0.0418], ["O", 0.6825, 0.5404, 0.4776], ["Y", 0.9245, 0.4419, 0.2955], ["O", 0.2005, 0.111, 0.7213], ["O", 0.5816, 0.3155, 0.4407], ["Y", 0.2303, 0.5065, 0.5251], ["O", 0.4086, 0.6181, 0.8303], ["O", 0.8275, 0.2562, 0.2395], ["O", 0.1383, 0.3136, 0.5365], ["O", 0.9704, 0.2569, 0.7181], ["O", 0.3, 0.1398, 0.237]]}, "structure_after_r2scan": {"lattice_angstrom": [[11.41, 0.001, 0.028], [0.001, 11.192, -0.012], [0.028, -0.012, 11.356]], "sites_fractional": [["O", 0.7252, 0.4158, 0.9087], ["Y", 0.4141, 0.2659, 0.5291], ["Y", 0.318, 0.2356, 0.8278], ["O", 0.5311, 0.0817, 0.1846], ["Y", 0.2652, 0.9532, 0.6015], ["O", 0.0468, 0.0831, 0.516], ["Y", 0.0939, 0.7236, 0.741], ["Y", 0.6455, 0.1848, 0.2994], ["O", 0.3098, 0.1092, 0.4739], ["Y", 0.6169, 0.5781, 0.8886], ["Y", 0.8783, 0.0673, 0.1165], ["O", 0.4439, 0.9434, 0.6677], ["O", 0.5874, 0.606, 0.075], ["O", 0.1723, 0.3589, 0.8877], ["O", 0.7532, 0.509, 0.2238], ["Y", 0.605, 0.0129, 0.008], ["O", 0.8311, 0.5051, 0.6908], ["O", 0.9492, 0.6583, 0.2144], ["Y", 0.0158, 0.7193, 0.3952], ["O", 0.2329, 0.8598, 0.7829], ["O", 0.3886, 0.6215, 0.58], ["Y", 0.7428, 0.6733, 0.6042], ["O", 0.3194, 0.3789, 0.392], ["O", 0.4466, 0.6305, 0.3218], ["O", 0.8662, 0.3263, 0.4665], ["O", 0.5985, 0.7825, 0.5149], ["O", 0.1182, 0.84, 0.2709], ["O", 0.1045, 0.3758, 0.2513], ["O", 0.3358, 0.3955, 0.657], ["Y", 0.7016, 0.8958, 0.3931], ["Y", 0.7483, 0.3577, 0.0886], ["Y", 0.5879, 0.2858, 0.8385], ["O", 0.8023, 0.6553, 0.9514], ["O", 0.081, 0.8998, 0.0304], ["O", 0.9013, 0.7569, 0.7122], ["O", 0.2051, 0.6367, 0.3722], ["Y", 0.1815, 0.0019, 0.1603], ["O", 0.7869, 0.0343, 0.2865], ["Y", 0.7069, 0.3774, 0.5804], ["Y", 0.4148, 0.2321, 0.1031], ["O", 0.1043, 0.8233, 0.5621], ["O", 0.1134, 0.5504, 0.6724], ["O", 0.571, 0.055, 0.4358], ["Y", 0.8988, 0.1434, 0.4029], ["Ga", 0.434, 0.5172, 0.7016], ["O", 0.0031, 0.5353, 0.4439], ["Y", 0.2793, 0.5082, 0.9423], ["Y", 0.4685, 0.7413, 0.1383], ["Y", 0.4421, 0.8135, 0.8025], ["O", 0.2696, 0.6387, 0.1046], ["Y", 0.5887, 0.4879, 0.3204], ["Y", 0.0993, 0.2908, 0.0517], ["O", 0.4297, 0.385, 0.8986], ["Y", 0.8473, 0.1469, 0.8258], ["O", 0.9377, 0.4098, 0.0481], ["O", 0.5696, 0.3313, 0.1859], ["Y", 0.0876, 0.7183, 0.0906], ["Y", 0.7609, 0.6924, 0.1401], ["O", 0.4763, 0.1981, 0.6955], ["O", 0.6288, 0.8007, 0.2365], ["O", 0.6421, 0.7353, 0.7722], ["O", 0.0765, 0.6277, 0.9188], ["Y", 0.416, 0.0127, 0.3349], ["Y", 0.1164, 0.0141, 0.8801], ["O", 0.7118, 0.2211, 0.7038], ["O", 0.7905, 0.029, 0.5342], ["Ga", 0.0886, 0.1914, 0.634], ["O", 0.0444, 0.115, 0.2455], ["Y", 0.6073, 0.0519, 0.6429], ["Y", 0.9125, 0.5108, 0.8855], ["Y", 0.1778, 0.2243, 0.3638], ["Ga", 0.4625, 0.7151, 0.4684], ["Y", 0.9786, 0.4262, 0.6005], ["Y", 0.7953, 0.8365, 0.8575], ["O", 0.8504, 0.791, 0.4694], ["O", 0.9475, 0.9816, 0.7846], ["O", 0.2859, 0.3809, 0.0957], ["O", 0.6891, 0.9983, 0.8163], ["Y", 0.267, 0.4941, 0.2457], ["O", 0.2324, 0.1283, 0.9955], ["O", 0.4828, 0.1524, 0.9411], ["Y", 0.9381, 0.9232, 0.5978], ["O", 0.988, 0.143, 0.9724], ["O", 0.3389, 0.877, 0.2108], ["O", 0.3536, 0.8443, 0.4448], ["O", 0.5831, 0.4628, 0.7148], ["Ga", 0.261, 0.7823, 0.324], ["O", 0.4964, 0.8522, 0.9793], ["O", 0.7406, 0.1696, 0.0041], ["O", 0.7854, 0.9076, 0.042], ["O", 0.6822, 0.5412, 0.4765], ["Y", 0.9245, 0.4441, 0.2921], ["O", 0.1994, 0.1121, 0.7207], ["O", 0.581, 0.3162, 0.4395], ["Y", 0.2299, 0.5069, 0.5289], ["O", 0.4093, 0.6183, 0.8311], ["O", 0.8275, 0.2566, 0.2376], ["O", 0.1366, 0.3163, 0.537], ["O", 0.969, 0.2589, 0.7181], ["O", 0.3001, 0.1399, 0.2376]]}, "run_times": ["r²SCAN and HSE06 on the channel's crystal in our DFT code (8 atoms): 26 s on 16 vCPUs (Intel Xeon).", "melt, quench and vibrations of the glass with PET-MAD, 6 runs (100 atoms): 735 to 2,559 s each on 4 vCPUs (AMD EPYC, Intel Xeon).", "r²SCAN relaxation of the glass in our DFT code, 6 runs (100 atoms): 115 to 402 s each on 16 vCPUs (AMD EPYC, Intel Xeon).", "levels of the glass in our DFT code, once with HSE06 and twice with dielectric-dependent PBE0, 6 runs (100 atoms): 218 to 368 s each on 16 vCPUs (AMD EPYC).", "melt and quench of the insulator on the channel with PET-MAD, 10 runs (214 atoms): 876 to 2,015 s each on 16 vCPUs (AMD EPYC).", "r²SCAN relaxation of the stack in our DFT code, 10 runs (214 atoms): 129 to 292 s each on 16 vCPUs (AMD EPYC, Intel Xeon)."]}